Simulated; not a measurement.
{"formula": "GaTaF6", "space_group": "Fm-3m", "property": "refractive index and optical absorption", "method": {"name": "r²SCAN by independent particles, moved to HSE06's gap, without excitons, local fields, phonons or spin–orbit coupling", "program": "dft", "known_error": "In our tests on 54 crystals with direct gaps over 1.2 eV, it missed the refractive index measured below the gap by 3% on average, while Abbe numbers were about a quarter too high, and absorption near the edge was often only half the measured."}, "notes": ["The onsets share the error of HSE06's gap. We have no test on such crystals, and in our tests on other compounds of early transition metals HSE06 was usually wider than the measured gap, mostly an edge of absorption, by 0.4 to 1.0 eV.", "The remaining notes are on the crystal's structure and ground state.", "The gap of a halide in r²SCAN is typically 25 to 35% too narrow, by our tests.", "With spin–orbit coupling a gap in r²SCAN is usually too narrow, so it needn't be nearer the real one than the gap without."], "caution": "Some of these results are doubtful; see the notes after them.", "structure": {"cell": {"a": 9.056}, "sites": [["Ga", "4a", 0, 0, 0], ["Ta", "4b", 0.5, 0.5, 0.5], ["F", "24e", 0.2894, 0, 0]], "relaxed_in": "r²SCAN", "starting_structure": "a calculated one, made by putting other elements into a structure from the Materials Project or the Crystallography Open Database and relaxing it with the learned potential PET-OMat"}, "values": {"refractive_index_at_long_wavelengths": 1.46, "electronic_permittivity": 2.12, "refractive_index_at_589_nm": 1.48, "abbe_number": 36, "onset_of_direct_absorption_at_1_per_μm_eV": 5.43, "onset_above_band_gap_eV": 0.09, "onset_of_direct_absorption_at_10_per_μm_eV": 6.9, "direct_absorption_at_589_nm_per_μm": 0, "efficiency_of_an_ideal_solar_cell_0.5_μm_thick_by_direct_absorption_percent": 0.0}, "ground_state": {"method": "r²SCAN", "program": "dft", "energy_above_hull_meV_per_atom": 50, "magnetic_order": "none"}, "notes_on_the_results": {"notes": ["Every transition is moved up by 0.81 eV, which makes the least direct gap 5.34 eV, as in HSE06. That is also its band gap.", "The transition across r²SCAN's least direct gap, at L, is weak: its Kane energy 2|p|²/m is 0.12 eV, as a mean over polarisations. The first transition at that point whose mean Kane energy is 1 eV or more lies 1.48 eV higher.", "Up to 12 eV, the mean ε₂, smoothed, has 5 peaks, of which the lowest in energy and the most prominent are 5.0 at 7.4 eV, 8.7 at 8.6 eV, 1.2 at 10.4 eV and 1.4 at 11.0 eV.", "Spin–orbit coupling, which is left out, narrows the least direct gap by 0.11 eV, and may move the onsets by as much."]}, "run_times": {"this_property": ["HSE06 single point with band energies (8 atoms, 3×3×3 k-mesh, bands at 3 k-points): 8 s on 16 vCPUs (AMD EPYC).", "r²SCAN single point with independent-particle optics, 2 runs (8 atoms, 5×5×5 k-mesh): 5 s (1 k-point for the optics, 26 empty bands) and 20 s (40 empty bands) on 4 vCPUs (AMD EPYC).", "Together these used 3.8 vCPU-minutes."]}}